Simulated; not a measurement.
{"formula": "NaErMgCl6", "space_group": "P-31c", "property": "effective masses", "method": {"name": "r²SCAN+rVV10 without spin–orbit coupling or phonons, as the bare bands' conductivity masses, averaged over each edge's carriers at 300 K", "program": "Our DFT code and BoltzTraP2 26.3.1"}, "notes": ["A carrier's mass is the harmonic mean over directions.", "The distance to the next band is the least at one k-point, among the states within 0.1 eV of the edge.", "Real 4f levels, which are left out, can lie within the gap, and then take the place of a band edge.", "Coordinates of k are in the reciprocal axes of the conventional cell.", "The remaining notes are on the crystal's structure and ground state.", "Er is calculated as trivalent, with its 4f electrons held in the core, so their moment and levels are left out. Its PAW file is pslibrary's, regenerated with an added f projector that was set by agreement with VASP.", "The gap in r²SCAN+rVV10 is usually too narrow, but the 4f levels that are left out, above all Pr's and Tb's, can really lie inside a wide gap, and make the real one narrower still."], "caution": "Some of these results are doubtful; see the notes after them.", "values": {"electron_mass_mₑ": 2.5, "electron_masses_by_direction_mₑ": {"in the ab plane": 1.8, "along c": 18}, "electron_density_of_states_mass_mₑ": 7.5, "effective_density_of_conduction_states_at_300_K_per_cm3": 5.2e+20, "conduction_bottom_at": "near k = (0.67, −0.33, 0.2)", "distance_to_the_next_conduction_band_eV": 0.0, "hole_mass_mₑ": 3.0, "hole_masses_by_direction_mₑ": {"in the ab plane": 15, "along c": 1.2}, "hole_density_of_states_mass_mₑ": 7.1, "effective_density_of_valence_states_at_300_K_per_cm3": 4.7e+20, "valence_top_at": "Γ", "distance_to_the_next_valence_band_eV": 0.01}, "structure": {"cell": {"a": 6.535, "c": 12.042}, "sites": [["Na", "2b", 0, 0, 0], ["Er", "2c", "1/3", "2/3", 0.25], ["Mg", "2d", "2/3", "1/3", 0.25], ["Cl", "12i", 0.0122, 0.3601, 0.631]], "relaxed_in": "r²SCAN+rVV10", "starting_structure": "a calculated one from the Alexandria database"}, "ground_state": {"method": "r²SCAN+rVV10", "program": "our DFT code", "energy_above_hull_meV_per_atom": 0, "magnetic_order_without_4f_moments": "none"}, "notes_on_the_results": {"notes": ["Two bands meet at the conduction bottom, to within 5 meV."], "on_the_method": {"known_error": "We have no test on bands as narrow as its holes', whose masses depend strongly on the functional, and whose real carriers often hop as small polarons."}}, "run_times": {"this_property": ["Our DFT code, r²SCAN+rVV10 single point with band energies, 5 runs (18 atoms, 32 k-points): from 4 s (bands at 24 k-points) to 46 s (bands at 320 k-points) on 16 vCPUs, summing to 2.3 min.", "Our DFT code, r²SCAN+rVV10 single point with band energies (18 atoms, 32 k-points, bands at 1 k-point): 22 s on 4 vCPUs (Intel Xeon).", "BoltzTraP2, band interpolation and Boltzmann transport (18 atoms, 16 bands, 315 irreducible k-points): 7 s on 4 vCPUs (Intel Xeon).", "Together these used 39 vCPU-minutes."]}}